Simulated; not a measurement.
{"formula": "Na2AgHgF8", "space_group": "P-1", "property": "electric field gradients and quadrupole couplings", "method": {"name": "r²SCAN", "program": "dft", "known_error": "These runs use the DFT code's usual PAW data, as the ground state did."}, "notes": ["The gradients are for atoms at rest. Vzz is the tensor's principal value of largest size. A coupling is the size of eQVzz/h, for the isotope's tabulated quadrupole moment Q (Stone, IAEA, INDC(NDS)-0833, 2021). A site's number counts its element's sites in the structure's order.", "Spin–orbit coupling is left out, which can move the gradients at and beside Hg. In our tests it moved some heavy elements' by next to nothing, and Bi's in Bi₂Se₃ by over half.", "We haven't compared a gradient at Hg with measurement, so the known error doesn't cover it.", "The gradients are those of the magnetic state, whose order, uneven filling of the orbitals or slight distortion can give a site a gradient or an asymmetry that the structure's symmetry forbids. Where it makes a site's atoms differ, the largest is given. An NQR line leaves out the hyperfine field of that order, which would split it.", "The remaining notes are on the crystal's structure and ground state.", "r²SCAN can choose the wrong magnetic order, or give one to a crystal that really has none."], "caution": "The crystal's structure or ground state is in some doubt; see the notes after the results.", "values": {"sites": {"Na": {"Vzz_1e21_V_per_m2": 0.33, "asymmetry": 0.62, "isotope": "23Na", "quadrupole_coupling_size_MHz": 0.842, "highest_NQR_line_MHz": 0.447}, "Ag": {"Vzz_1e21_V_per_m2": -21.4, "asymmetry": 0.19}, "Hg": {"Vzz_1e21_V_per_m2": 20.2, "asymmetry": 0.51, "Vzz_axis": "at 89° to its shortest bond (to F)", "isotope": "201Hg", "quadrupole_coupling_size_MHz": 189, "highest_NQR_line_MHz": 98.6}, "F1": {"Vzz_1e21_V_per_m2": 18.5, "asymmetry": 0.01}, "F2": {"Vzz_1e21_V_per_m2": 20.6, "asymmetry": 0.07}, "F3": {"Vzz_1e21_V_per_m2": 21.0, "asymmetry": 0.02}, "F4": {"Vzz_1e21_V_per_m2": 18.0, "asymmetry": 0.07}}}, "structure": {"cell": {"a": 3.948, "b": 5.366, "c": 7.906, "alpha": 82.2, "beta": 88.35, "gamma": 82.29}, "sites": [["Na", "2i", 0.4972, 0.4966, 0.7517], ["Ag", "1a", 0, 0, 0], ["Hg", "1b", 0, 0, 0.5], ["F", "2i", 0.0552, 0.2587, 0.2869], ["F", "2i", 0.0687, 0.2173, 0.79], ["F", "2i", 0.4067, 0.7653, 0.971], ["F", "2i", 0.4419, 0.7597, 0.4667]], "relaxed_in": "r²SCAN", "starting_structure": "a calculated one from the Alexandria database"}, "ground_state": {"method": "r²SCAN", "program": "dft", "energy_above_hull_meV_per_atom": 17, "magnetic_order": "ferromagnetic", "kind_of_order_is_decided_in_this_method": false}, "notes_on_the_results": {"notes": ["The remaining notes are on the crystal's structure and ground state.", "The magnetic order is undecided, since the lowest states are too close to rank with confidence.", "At its size, the gap in r²SCAN is typically 20 to 40% too narrow, by our tests, and can be under half the real one."]}, "run_times": {"this_property": ["r²SCAN single point with electric field gradients (12 atoms, 240 k-points, spin-polarised): 99 s on 4 vCPUs (Intel Xeon)."]}}